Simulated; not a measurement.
{"material": "amorphous SiO₂/largely crystalline HfO₂ with an oxide layer of 75% Ge and 25% Po", "family": "dipole layers between amorphous silica and largely crystalline hafnia", "design": {"dopant": "Po", "codopant": "Ge", "share": 75}, "added_cations_1e14_per_cm2": {"Ge": 5.44, "Po": 1.81}, "method": "Learned potentials made this structure. NEP89 quenched the two films, and PET-MAD relaxed them, and then, with every mass set to 25 u, melted the middle of the stack at 5000 K, held it at 3200 K for 4.5 ps, cooled it to 1400 K in 9 ps and then to 100 K, and relaxed it. r²SCAN at 500 eV (PAW, Γ point, dipole correction) then relaxed it for up to 12 steps, towards 0.12 eV/Å. Atoms tagged 0 stayed where the potentials put them, and those tagged 2 moved as one body. The undoped stacks' and crystalline oxides' values were calculated beforehand in the DFT code, with the same PAW files. A threshold shift is the vacuum step of a blank, which is the same stack with a layer of HfO₂, less this stack's.", "check_against_measurements": "This method missed its check: for six elements, differences between mean shifts were 0.32 V off, where 0.25 was allowed and predicting no change gives 0.44. That supports a large change's direction, and not its size. The other quantities are unchecked. No measured shift was compared for Ge. No measured shift was compared for Po.", "limits": "There is no silicon channel, gate metal or fixed charge, and the layer was put at the interface by hand. The potentials have no explicit long-range electrostatics. PET-MAD's energies favour large dipoles more than r²SCAN's do, so it probably exaggerates differences between layers. The slab's free faces can set its gap. The melt's height is fixed by an assumed volume for each oxide, which the added thickness mostly repeats.", "note": "This is one small glass. Its step scatters from glass to glass by 0.6 to 1.2 V, depending on the layer, so only the mean of many is a prediction. A state's shares are as the DFT code divides it among the atoms, and another division would give other shares.", "zero_of_the_shifts": "The blank only adds HfO₂ to HfO₂, which should shift nothing, yet its vacuum step lies 0.26 ± 0.05 V from that of the stack with no layer, for an unknown cause. So the zero of these shifts is unsure by about that much, and those from the blank were mostly more negative than the measured ones.", "threshold_shift_of_all_cells_V": {"mean": -0.609, "standard_error": 0.074, "cells": 126, "mean_from_the_stack_with_no_layer": -0.348}, "r2SCAN": {"vacuum_step_hafnia_less_silica_eV": -0.184, "slab_gap_eV": 2.633, "highest_filled_state_shares": {"Si": 0.0, "O": 0.94, "Hf": 0.06, "Ge": 0.0, "Po": 0.0}, "lowest_empty_state_shares": {"Si": 0.03, "O": 0.47, "Hf": 0.01, "Ge": 0.03, "Po": 0.47}, "threshold_shift_V": -1.51, "largest_force_left_eV_per_angstrom": 0.183, "dopants": {"Ge": {"effective_coordination_number": 3.96, "oxygen_bond_angstrom": 1.749, "share_of_its_oxygens_on_Si": 0.32, "share_of_its_oxygens_on_Hf": 0.5}, "Po": {"effective_coordination_number": 3.5, "oxygen_bond_angstrom": 2.041, "share_of_its_oxygens_on_Si": 0.57, "share_of_its_oxygens_on_Hf": 0.14}}, "Si_O_Si_bridges": 41, "oxygens_on_one_Si": 14, "O_O_bonds": 0}, "structure_from_the_learned_potentials": {"cell_angstrom": [10.5, 10.5, 29.0], "elements": "Si O O O O O Si O O O O O Si Si O Si O O O Si O O O Si O Si Si Si O O Si Si O Si Si Si O O O Si Si O Si O O Si O O O O O Si O Si O O O O Si O Si O Si O O O O O O O O O O O O O O O Hf Hf O O O O O Hf Hf Hf Hf O O O O O O O Hf O Hf Hf O Hf O Hf Hf O O O O O Hf O O O O O O Hf O O O Hf O O Hf Hf O Hf O O Hf O Hf Hf O Hf O O O O O O Hf Hf O O O Ge O O O Po Ge Ge O O O O O Ge O O Ge Ge Po O O O", "tags": "110111110011111110000100100001110110001000001000001010101010001011100111111222121221212111212211212222212221112112122112121111122212212211122211111111111111111111111111", "positions_angstrom": [[0.304, 3.337, 10.702], [4.337, 1.712, 15.432], [5.498, 1.942, 7.608], [7.38, 4.749, 13.875], [7.418, 9.851, 13.585], [3.59, 8.19, 9.595], [2.589, 6.952, 9.192], [0.122, 3.29, 12.297], [8.62, 5.064, 6.508], [3.021, 6.167, 7.814], [1.86, 3.322, 10.283], [4.102, 7.15, 17.942], [5.053, 8.069, 10.294], [8.102, 4.013, 15.13], [6.963, 7.35, 13.362], [10.368, 7.331, 12.648], [5.24, 6.5, 10.672], [2.45, 4.68, 5.605], [6.457, 4.384, 7.837], [3.416, 8.642, 6.069], [3.221, 0.674, 7.248], [8.338, 6.061, 8.972], [1.993, 8.897, 6.865], [6.089, 3.212, 6.786], [8.777, 8.396, 20.214], [8.752, 9.887, 7.13], [2.376, 6.126, 6.299], [6.188, 8.374, 7.62], [5.011, 3.895, 5.782], [3.858, 1.663, 9.743], [4.062, 5.525, 11.23], [3.277, 2.769, 10.804], [9.232, 0.253, 5.831], [9.059, 5.895, 10.404], [4.573, 0.531, 14.382], [0.744, 7.982, 7.392], [3.233, 3.182, 7.601], [9.786, 8.64, 7.303], [1.113, 7.561, 8.924], [7.53, 5.58, 7.624], [8.826, 3.444, 6.409], [0.48, 1.343, 7.448], [0.002, 1.269, 5.888], [3.533, 9.895, 5.039], [2.69, 5.95, 10.453], [3.462, 3.5, 6.001], [7.404, 2.807, 5.938], [4.726, 8.61, 7.002], [8.807, 0.345, 8.449], [3.287, 2.171, 5.094], [9.922, 7.133, 11.077], [3.953, 1.818, 8.15], [9.594, 3.5, 14.721], [2.821, 0.724, 5.642], [4.358, 3.973, 10.916], [9.991, 2.781, 5.482], [3.918, 5.747, 12.84], [9.069, 2.975, 7.951], [7.871, 6.04, 13.073], [6.768, 6.92, 7.202], [9.789, 1.638, 8.508], [0.836, 6.633, 6.461], [10.244, 2.511, 13.662], [7.237, 9.408, 6.956], [5.214, 8.996, 11.631], [10.171, 1.992, 10.028], [10.096, 4.671, 10.185], [3.229, 7.18, 5.388], [1.272, 0.677, 5.128], [9.401, 6.378, 13.525], [7.886, 5.63, 11.498], [6.166, 8.574, 9.233], [8.963, 5.211, 20.21], [6.234, 5.188, 19.919], [9.248, 6.915, 18.168], [10.084, 5.219, 23.912], [2.027, 5.225, 23.951], [7.595, 3.477, 22.143], [2.414, 1.836, 18.637], [0.879, 10.47, 23.532], [1.027, 9.131, 17.097], [10.122, 3.469, 21.955], [2.029, 8.719, 23.951], [5.186, 7.3, 15.17], [4.829, 5.231, 23.893], [7.995, 1.725, 18.665], [3.46, 8.724, 22.417], [10.407, 3.38, 19.912], [7.672, 0.51, 15.389], [4.211, 2.861, 18.153], [4.83, 1.73, 23.895], [3.401, 10.444, 18.448], [10.121, 6.971, 21.955], [4.87, 6.976, 21.935], [6.71, 3.401, 18.251], [9.571, 0.42, 15.633], [8.712, 5.227, 22.439], [1.066, 1.358, 17.286], [8.712, 1.727, 22.439], [0.88, 6.972, 23.534], [7.598, 6.979, 22.144], [6.12, 10.479, 23.527], [4.829, 8.728, 23.891], [2.34, 8.593, 18.538], [0.881, 3.471, 23.534], [2.341, 10.471, 22.133], [4.869, 3.474, 21.938], [0.992, 0.279, 11.868], [3.821, 8.572, 20.219], [3.747, 5.233, 20.055], [6.122, 3.478, 23.526], [9.049, 10.409, 18.139], [6.284, 1.484, 19.83], [7.269, 5.229, 23.956], [3.8, 1.769, 20.343], [2.344, 3.474, 22.136], [10.085, 8.727, 23.911], [8.005, 8.506, 18.373], [1.119, 1.855, 14.229], [2.031, 1.72, 23.951], [1.68, 3.792, 18.393], [6.122, 6.979, 23.524], [6.716, 1.004, 17.085], [8.047, 4.939, 16.406], [5.3, 7.013, 19.68], [7.908, 5.184, 18.431], [1.126, 1.853, 20.067], [3.461, 1.724, 22.419], [7.272, 1.73, 23.961], [7.594, 10.48, 22.145], [5.282, 3.33, 19.835], [7.269, 8.73, 23.957], [3.46, 5.226, 22.419], [4.876, 10.447, 19.861], [2.341, 6.974, 22.132], [8.712, 8.73, 22.438], [6.236, 8.997, 19.388], [1.037, 8.656, 19.917], [3.121, 2.108, 12.248], [4.868, 10.477, 21.938], [10.089, 1.721, 23.908], [10.12, 10.467, 21.952], [10.36, 7.032, 19.886], [5.501, 2.84, 16.595], [3.147, 10.387, 13.845], [8.64, 10.048, 11.151], [1.596, 6.652, 18.414], [4.369, 6.332, 16.399], [7.604, 8.91, 16.064], [7.221, 2.62, 15.269], [10.206, 8.853, 13.198], [6.647, 0.047, 11.79], [6.559, 8.404, 14.732], [9.842, 10.33, 12.349], [9.211, 3.308, 18.269], [5.478, 1.115, 13.156], [2.796, 6.445, 15.51], [6.722, 6.878, 18.178], [0.948, 5.219, 20.423], [2.061, 1.002, 13.046], [5.409, 9.825, 15.062], [9.207, 1.284, 13.225], [2.204, 5.226, 19.199], [0.019, 0.034, 17.055], [3.17, 7.41, 13.762], [4.992, 4.748, 16.334], [8.904, 1.932, 20.381], [1.394, 6.86, 12.904]]}, "structure_after_r2SCAN": {"cell_angstrom": [10.5, 10.5, 29.0], "elements": "Si O O O O O Si O O O O O Si Si O Si O O O Si O O O Si O Si Si Si O O Si Si O Si Si Si O O O Si Si O Si O O Si O O O O O Si O Si O O O O Si O Si O Si O O O O O O O O O O O O O O O Hf Hf O O O O O Hf Hf Hf Hf O O O O O O O Hf O Hf Hf O Hf O Hf Hf O O O O O Hf O O O O O O Hf O O O Hf O O Hf Hf O Hf O O Hf O Hf Hf O Hf O O O O O O Hf Hf O O O Ge O O O Po Ge Ge O O O O O Ge O O Ge Ge Po O O O", "tags": "110111110011111110000100100001110110001000001000001010101010001011100111111222121221212111212211212222212221112112122112121111122212212211122211111111111111111111111111", "positions_angstrom": [[0.228, 3.102, 10.853], [4.192, 0.56, 15.631], [5.498, 1.942, 7.608], [7.41, 3.92, 13.943], [7.452, 9.288, 13.553], [3.586, 8.099, 9.642], [2.557, 6.902, 9.216], [-0.052, 2.945, 12.424], [8.62, 5.064, 6.508], [3.021, 6.167, 7.814], [1.798, 3.173, 10.516], [3.863, 5.792, 18.146], [5.062, 7.905, 10.303], [7.96, 3.036, 15.22], [6.52, 6.435, 13.562], [10.159, 6.814, 12.824], [5.15, 6.323, 10.684], [2.45, 4.68, 5.605], [6.457, 4.384, 7.837], [3.416, 8.642, 6.069], [3.221, 0.674, 7.248], [8.253, 5.901, 9.066], [1.993, 8.897, 6.865], [6.089, 3.212, 6.786], [8.604, 7.101, 20.403], [8.752, 9.887, 7.13], [2.376, 6.126, 6.299], [6.188, 8.374, 7.62], [5.011, 3.895, 5.782], [3.861, 1.676, 9.734], [3.917, 5.464, 11.33], [3.238, 2.6, 10.932], [9.232, 0.253, 5.831], [8.888, 5.544, 10.506], [4.429, -0.353, 14.341], [0.744, 7.982, 7.392], [3.233, 3.182, 7.601], [9.786, 8.64, 7.303], [1.096, 7.546, 8.926], [7.53, 5.58, 7.624], [8.826, 3.444, 6.409], [0.48, 1.343, 7.448], [0.002, 1.269, 5.888], [3.533, 9.895, 5.039], [2.59, 5.869, 10.462], [3.462, 3.5, 6.001], [7.404, 2.807, 5.938], [4.726, 8.61, 7.002], [8.807, 0.345, 8.449], [3.287, 2.171, 5.094], [9.743, 6.719, 11.253], [3.953, 1.818, 8.15], [9.519, 2.685, 14.881], [2.821, 0.724, 5.642], [4.203, 3.875, 11.194], [9.991, 2.781, 5.482], [3.757, 5.833, 12.905], [9.069, 2.975, 7.951], [7.664, 5.332, 13.21], [6.768, 6.92, 7.202], [9.789, 1.638, 8.508], [0.836, 6.633, 6.461], [10.221, 1.926, 13.674], [7.237, 9.408, 6.956], [5.348, 8.788, 11.616], [10.175, 1.812, 10.044], [9.98, 4.38, 10.269], [3.229, 7.18, 5.388], [1.272, 0.677, 5.128], [9.059, 6.018, 13.698], [7.75, 5.094, 11.593], [6.148, 8.448, 9.227], [8.795, 3.913, 20.367], [6.054, 3.905, 20.09], [9.08, 5.662, 18.346], [9.911, 3.884, 24.082], [1.854, 3.89, 24.121], [7.422, 2.142, 22.313], [2.294, 0.561, 18.755], [0.706, 9.134, 23.701], [0.945, 7.818, 17.113], [9.948, 2.134, 22.124], [1.855, 7.383, 24.121], [4.747, 6.375, 15.595], [4.656, 3.896, 24.062], [7.849, 0.459, 18.791], [3.286, 7.389, 22.586], [10.247, 2.05, 20.081], [7.673, -0.564, 15.455], [4.09, 1.631, 18.277], [4.657, 0.395, 24.064], [3.243, 9.135, 18.604], [9.948, 5.636, 22.125], [4.697, 5.641, 22.104], [6.565, 2.151, 18.443], [9.557, -0.779, 15.664], [8.539, 3.892, 22.609], [0.971, 0.036, 17.4], [8.539, 0.392, 22.608], [0.706, 5.636, 23.703], [7.424, 5.644, 22.313], [5.947, 9.144, 23.696], [4.656, 7.393, 24.06], [2.166, 7.301, 18.719], [0.708, 2.135, 23.703], [2.168, 9.136, 22.303], [4.696, 2.139, 22.108], [0.985, -0.197, 11.674], [3.617, 7.252, 20.378], [3.57, 3.904, 20.239], [5.949, 2.143, 23.696], [8.903, 9.118, 18.166], [6.107, 0.161, 19.91], [7.096, 3.894, 24.126], [3.637, 0.472, 20.48], [2.171, 2.139, 22.306], [9.911, 7.392, 24.08], [7.851, 7.246, 18.616], [1.146, 1.301, 14.114], [1.858, 0.385, 24.12], [1.529, 2.504, 18.526], [5.949, 5.643, 23.693], [6.613, -0.088, 17.102], [7.771, 3.816, 16.578], [5.11, 5.714, 19.867], [7.716, 3.933, 18.626], [0.976, 0.543, 20.163], [3.288, 0.388, 22.589], [7.099, 0.395, 24.131], [7.42, 9.145, 22.314], [5.119, 2.026, 20.008], [7.096, 7.395, 24.126], [3.287, 3.891, 22.588], [4.698, 9.146, 20.044], [2.168, 5.639, 22.301], [8.538, 7.394, 22.607], [6.056, 7.717, 19.579], [0.8, 7.398, 20.013], [3.133, 1.653, 12.214], [4.695, 9.142, 22.107], [9.916, 0.386, 24.077], [9.947, 9.132, 22.122], [10.203, 5.705, 20.065], [5.413, 1.67, 16.734], [3.004, 9.716, 13.626], [8.617, 9.479, 11.093], [1.398, 5.352, 18.634], [4.063, 5.065, 16.554], [7.312, 7.889, 16.104], [7.16, 1.592, 15.283], [10.337, 8.378, 13.202], [6.744, -0.254, 11.962], [6.106, 7.311, 15.004], [9.879, 9.766, 12.215], [9.062, 2.022, 18.406], [5.359, 0.481, 13.323], [2.527, 5.17, 15.608], [6.551, 5.637, 18.384], [0.787, 3.883, 20.614], [2.057, 0.47, 12.885], [5.082, 8.718, 14.741], [9.275, 0.69, 13.141], [2.033, 3.911, 19.381], [-0.083, -1.27, 17.116], [2.623, 6.709, 14.307], [4.836, 3.57, 16.377], [8.733, 0.614, 20.517], [1.066, 6.082, 13.199]]}, "run_times": ["melt and quench of 2 cells with the learned potential PET-MAD, 64 runs (168 atoms): 3,401 to 5,595 s each on 4 vCPUs (AMD EPYC, Intel Xeon).", "r²SCAN relaxation, 128 runs (168 atoms): 415 to 2,333 s each on 16 vCPUs (AMD EPYC, Intel Xeon).", "HSE06 single point, 4 runs (168 atoms): 967 to 1,011 s each on 16 vCPUs (AMD EPYC)."]}